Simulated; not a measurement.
{"formula": "Ca3Mg7Cu4", "space_group": "C2/m", "property": "electric field gradients and quadrupole couplings", "method": {"name": "r²SCAN", "program": "dft", "known_error": "In our tests on 74 crystals, 83 quadrupole couplings of various elements lay typically 10% from the measured ones, and within 25% four times in five, though small ones can be far off."}, "notes": ["The gradients are for atoms at rest. Vzz is the tensor's principal value of largest size. A coupling is the size of eQVzz/h, for the isotope's tabulated quadrupole moment Q (Stone, IAEA, INDC(NDS)-0833, 2021). A site's number counts its element's sites in the structure's order."], "caution": "Some of these results are doubtful; see the notes after them.", "structure": {"cell": {"a": 16.503, "b": 4.314, "c": 10.371, "beta": 123.98}, "sites": [["Ca", "2a", 0, 0, 0], ["Ca", "4i", 0.3087, 0, 0.2957], ["Mg", "2c", 0, 0, 0.5], ["Mg", "4i", 0.1676, 0, 0.4273], ["Mg", "4i", 0.3174, 0, 0.9813], ["Mg", "4i", 0.4895, 0, 0.7121], ["Cu", "4i", 0.1124, 0, 0.8221], ["Cu", "4i", 0.334, 0, 0.732]], "relaxed_in": "r²SCAN", "starting_structure": "a calculated one from the Alexandria database"}, "values": {"sites": {"Ca1": {"Vzz_1e21_V_per_m2": -0.83, "asymmetry": 0.55, "isotope": "43Ca", "quadrupole_coupling_size_MHz": 0.823, "highest_NQR_line_MHz": 0.171}, "Ca2": {"Vzz_1e21_V_per_m2": 2.19, "asymmetry": 0.4, "isotope": "43Ca", "quadrupole_coupling_size_MHz": 2.16, "highest_NQR_line_MHz": 0.456}, "Mg1": {"Vzz_1e21_V_per_m2": -1.34, "asymmetry": 0.08, "isotope": "25Mg", "quadrupole_coupling_size_MHz": 6.42, "highest_NQR_line_MHz": 1.93}, "Mg2": {"Vzz_1e21_V_per_m2": 0.75, "asymmetry": 0.16, "isotope": "25Mg", "quadrupole_coupling_size_MHz": 3.6, "highest_NQR_line_MHz": 1.07}, "Mg3": {"Vzz_1e21_V_per_m2": -0.71, "asymmetry": 0.39, "isotope": "25Mg", "quadrupole_coupling_size_MHz": 3.43, "highest_NQR_line_MHz": 1.0}, "Mg4": {"Vzz_1e21_V_per_m2": -0.88, "asymmetry": 0.72, "isotope": "25Mg", "quadrupole_coupling_size_MHz": 4.23, "highest_NQR_line_MHz": 1.17}, "Cu1": {"Vzz_1e21_V_per_m2": 1.77, "asymmetry": 0.29, "Vzz_axis": "at 68° to its shortest bond (to Mg)", "isotope": "63Cu", "quadrupole_coupling_size_MHz": 9.4, "highest_NQR_line_MHz": 4.77}, "Cu2": {"Vzz_1e21_V_per_m2": -0.99, "asymmetry": 0.68, "Vzz_axis": "towards a neighbouring Mg", "isotope": "63Cu", "quadrupole_coupling_size_MHz": 5.26, "highest_NQR_line_MHz": 2.82}}}, "ground_state": {"method": "r²SCAN", "program": "dft", "energy_above_hull_meV_per_atom": 57, "magnetic_order": "none"}, "notes_on_the_results": {"notes": ["At Cu2, a coarser mesh of k-points changes the gradient by 10%.", "By Löwdin's projections, Cu1's d orbitals hold 9.85 electrons, and dxy + dx²−y² − (dxz + dyz)/2 − dz² is 0.00, with z along the axis of Vzz; Cu2's d orbitals hold 9.84 electrons, and dxy + dx²−y² − (dxz + dyz)/2 − dz² is 0.00, with z along the axis of Vzz. These counts move charge from anions to cations, so they compare only between sites with like neighbours, and to about 0.03 electron. A positive imbalance makes Vzz more positive, but uneven p orbitals, which aren't counted, often outweigh it.", "At Ca1, Ca2, Mg1, Mg2, Mg3 and Mg4, a coarser mesh of k-points may change the gradient by up to a quarter, or by 0.04 × 10²¹ V/m² where it is small."]}, "run_times": {"this_property": ["r²SCAN single point with electric field gradients, 2 runs (14 atoms): 16 s (288 k-points) and 29 s (648 k-points) on 16 vCPUs (AMD EPYC).", "r²SCAN single point (14 atoms, 288 k-points): 22 s on 16 vCPUs (AMD EPYC).", "Together these used 18 vCPU-minutes."]}}